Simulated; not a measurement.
{"molecule": "CoF2", "what": "The cross section and rate for the ionisation of cobalt difluoride by electrons, with its polarisability, in the gas", "formula": "CoF2", "about": "Each species is calculated as one molecule in vacuum, in its lowest form found. Molecules are chosen to fill series, and some have never been made.", "series": ["The ions of MF2, in the gas", "The ions of CoFX, in the gas", "The ions of CoX2, in the gas", "The ions of Co(EtCp)₂₋ₙFₙ, in the gas", "The ions of CoH₂₋ₙFₙ, in the gas", "The ions of CoFₙ, in the gas", "The ions of CoF₂₋ₙClₙ, in the gas", "The ions of CoF₂₋ₙ(NH2)ₙ, in the gas", "The ions of CoF₂₋ₙ(OH)ₙ, in the gas", "The ions of CoF₂₋ₙ(iPr-amd)ₙ, in the gas"], "method": {"structure": "The lowest form found of the neutral, a quartet, from starts that the learned potential OrbMol-v2 proposed. It was relaxed in ωB97X-D3(BJ), in PySCF.", "cross_section": "The binary-encounter-Bethe (BEB) model of Kim and Rudd (Phys. Rev. A 50, 3954), a formula with no fitted constant, on the binding and kinetic energies of Hartree–Fock orbitals from PySCF 2.15.1. Those are in def2-TZVP. The level with the largest share (70%) of the orbital that ωB97X-D3(BJ)'s ion lacks is moved to ωB97M-V's vertical ionisation energy, as is any that lies above that, and the others keep Hartree–Fock's energies, which are often too deep. The rates depend strongly on those levels, so they're rougher than the peak. It's the total over all the ions that a collision gives, but leaves out excitation followed by autoionisation. Orbitals of like energies are listed together. Atoms beyond Ne have that basis uncontracted, and SBKJC core potentials, after Huo and Kim (Chem. Phys. Lett. 319, 576). Ionisation from those cores is left out.", "on_G₀W₀'s_levels": "The same sum, on ωB97X-D3(BJ)'s orbitals in that basis, with their binding energies from PySCF's G₀W₀ (density-fitted, by analytic continuation), and with no level moved. Each estimates a band of the photoelectron spectrum, without spin–orbit coupling, though beyond about 20 eV a real band often breaks up into satellites. Levels that DFT puts deeper than 40 eV only keep DFT's energies, and are marked so. A level's make-up is Löwdin's, in the free atoms' orbitals. Each spin has levels of its own, which only roughly stand for the ion's multiplets.", "dipole_and_polarisability": "ωB97M-V without its VV10 term, in PySCF, with all electrons in x2c-TZVPPall and diffuse functions. The polarisability is the electronic part alone, from the dipole in small static fields."}, "checks_against_measurements": ["On 1 measured peak cross section of a transition metal's compound, BEB on Hartree–Fock's levels is off by 0.30 Å² (2.0%), but that is too few to judge. BEB on G₀W₀'s levels is off by 9.7%.", "The rates, and the cross sections away from the peak, aren't checked.", "On 23 measured first photoelectron bands of transition metals' compounds (mostly closed shells), G₀W₀ is off by a mean of 0.25 eV (2.6%) and at most 0.7 eV, which passes the limit of 5% that was set beforehand. Their deeper levels aren't checked.", "On 16 measured polarisabilities (of hydrides, halides, three metallocenes and OsO4), ωB97M-V is off by a mean of 0.31 Å³ (3.6%), which passes the limit of 6% that was set beforehand, as do its trends. It had no case like this one, so this counts as unchecked."], "vertical_ionisation_energy_eV": {"ωB97M-V": 11.48, "PBE0-D3(BJ)": 11.25, "r²SCAN-D4": 10.7, "B2GP-PLYP-D3(BJ)": 11.58, "CCSD(T)": 11.43}, "Hartree–Fock_orbitals_[binding_eV,kinetic_eV,electrons]": [[14.8, 146.9, 2, "moved to the ionisation energy"], [15.3, 111.3, 3], [16.1, 80.8, 5], [16.4, 85.0, 1], [17.5, 148.4, 2], [17.7, 81.8, 1], [19.4, 214.3, 2], [21.3, 208.1, 2], [21.5, 180.1, 1], [40.7, 105.5, 4], [77.5, 113.0, 1], [79.1, 114.1, 2], [88.4, 116.1, 3], [122.5, 60.0, 1], [130.8, 60.9, 1], [713.5, 1013.4, 4]], "BEB_cross_section_Å²": {"12 eV": 0.0157, "15 eV": 0.114, "20 eV": 0.754, "30 eV": 2.19, "50 eV": 3.78, "70 eV": 4.5, "100 eV": 4.91, "200 eV": 4.74, "500 eV": 3.34, "1000 eV": 2.19}, "its_peak": {"eV": 127, "Å²": 4.99}, "BEB_rate_coefficient_for_Maxwellian_electrons_m³_per_s": {"kT = 2 eV": {"value": 2.3e-17, "with_the_methods'_highest_and_lowest_ionisation_energies": [2.2e-17, 3.2e-17]}, "kT = 3 eV": {"value": 2.9e-16, "with_the_methods'_highest_and_lowest_ionisation_energies": [2.8e-16, 3.5e-16]}, "kT = 5 eV": {"value": 2.8e-15, "with_the_methods'_highest_and_lowest_ionisation_energies": [2.8e-15, 3.1e-15]}, "kT = 10 eV": {"value": 2.1e-14, "with_the_methods'_highest_and_lowest_ionisation_energies": [2.1e-14, 2.2e-14]}}, "on_G₀W₀'s_levels": {"G₀W₀_levels_[binding_eV,kinetic_eV,electrons,make-up]": [[11.8, 193.5, 2, "80% Co 3d, 20% F 2p"], [13.0, 148.7, 2, "69% F 2p, 31% Co 3d"], [13.2, 136.8, 1, "40% Co 3d, 39% F 2p"], [14.2, 80.8, 2, "98% F 2p"], [14.4, 211.7, 2, "95% Co 3d"], [14.7, 83.5, 3, "99% F 2p"], [14.8, 104.4, 2, "72% F 2p, 28% Co 3d"], [14.9, 86.6, 1, "98% F 2p"], [16.2, 90.8, 1, "82% F 2p"], [16.6, 173.0, 2, "74% Co 3d, 26% F 2p"], [17.5, 146.8, 1, "49% Co 3d, 46% F 2p"], [35.7, 107.1, 4, "94% F 2s"], [69.4, 113.6, 3, "100% Co 3p", "DFT's"], [72.9, 115.0, 2, "100% Co 3p", "DFT's"], [74.8, 115.8, 1, "99% Co 3p", "DFT's"], [107.6, 59.8, 1, "100% Co 3s", "DFT's"], [111.5, 60.5, 1, "100% Co 3s", "DFT's"], [672.6, 1012.9, 4, "100% F 1s", "DFT's"]], "BEB_cross_section_Å²": {"12 eV": 0.00505, "15 eV": 0.198, "20 eV": 1.24, "30 eV": 2.92, "50 eV": 4.69, "70 eV": 5.46, "100 eV": 5.89, "200 eV": 5.62, "500 eV": 3.92, "1000 eV": 2.57}, "its_peak": {"eV": 122, "Å²": 5.96}, "BEB_rate_coefficient_for_Maxwellian_electrons_m³_per_s": {"kT = 2 eV": 3.5e-17, "kT = 3 eV": 4.5e-16, "kT = 5 eV": 4.2e-15, "kT = 10 eV": 2.8e-14}, "agreement": "Its first level, at 11.77 eV, is 3% above ωB97M-V's vertical ionisation energy. Its peak is 19% above that on Hartree–Fock's levels, and its rate at kT = 3 eV is 56% above theirs."}, "in_ωB97M-V": {"dipole_moment_D": 0.0, "mean_polarisability_Å³": 3.31}, "atoms_in_ωB97X-D3(BJ)_Å": "Co 0.000 0.000 0.000; F 1.629 -0.149 0.598; F -1.629 0.148 -0.597", "run_times": ["ωB97X-D3(BJ) relaxations of a neutral species, with its vibrations, and its single points in four functionals and with spin–orbit coupling, and its ions at that structure, its Hartree–Fock orbitals and its dipole in small fields, in PySCF (3 atoms): 444 s on 4 vCPUs (AMD EPYC).", "ωB97X-D3(BJ) single points of a neutral and its cation, with the neutral's Hartree–Fock orbitals and G0W0 levels, in PySCF (3 atoms): 47 s on 4 vCPUs (AMD EPYC)."]}